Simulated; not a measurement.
{"formula": "MgSiN2", "space_group": "I-42d", "property": "band gap under pressure", "method": {"name": "r²SCAN, from cells of slightly less and more volume with the shape and atoms relaxed, at 0 K", "program": "dft", "known_error": "In our tests of r²SCAN on nine mostly stiff crystals without moments, the gap's dE/d ln V was on average 1.0 eV from the measured one and its dE/dP 7 meV per GPa, though a soft crystal's error per GPa can be many times that."}, "notes": ["The remaining notes are on the crystal's structure and ground state.", "The gap in r²SCAN is typically 20 to 30% too narrow, by our tests."], "caution": "Some of these results are doubtful; see the notes after them.", "structure": {"cell": {"a": 4.592, "c": 8.012}, "sites": [["Mg", "4a", 0, 0, 0], ["Si", "4b", 0, 0, 0.5], ["N", "8d", 0.3126, 0.25, 0.125]], "relaxed_in": "r²SCAN", "starting_structure": "a calculated one from the Materials Project"}, "values": {"gap_slope_with_pressure_meV_per_GPa": 6.8, "gap_slope_with_log_volume_eV": -1.27, "least_direct_gap_slope_with_log_volume_eV": -0.01, "hydrostatic_bulk_modulus_GPa": 187}, "measured": ["Measured on MgSiN2 (Pna21): bulk modulus 184 GPa (powder)."], "ground_state": {"method": "r²SCAN", "program": "dft", "energy_above_hull_meV_per_atom": 33, "band_gap_eV": 4.05, "magnetic_order": "none"}, "notes_on_the_results": {"notes": ["With 2% less and more volume (steps of 0.02 in ln V), and the shape and atoms relaxed, the pressure changes by +3.87 and −3.60 GPa, which is a bulk modulus of 187 GPa. Each 1% of volume changes a by 0.25% and c by 0.50%.", "The r²SCAN gap changes by +25 meV when squeezed and by −26 meV when stretched, so dE/d ln V is −1.27 eV and dE/dP is 6.8 meV per GPa.", "The least direct gap changes by 0 meV when squeezed and by −1 meV when stretched, so its dE/d ln V is −0.01 eV and its dE/dP is 0.0 meV per GPa.", "A slope of under 1 eV in the volume is within the method's error, so even its sign is unsure.", "The remaining notes are on the crystal's structure and ground state.", "The crystal lies 33 meV per atom above another structure of this formula, one from the Materials Project in space group Pna2_1."]}, "run_times": {"this_property": ["r²SCAN relaxation in a fixed cell, 7 runs (8 atoms, 432 k-points): from 10 s (1 step) to 19 s (3 steps) on 4 vCPUs (AMD EPYC), summing to 90 s.", "r²SCAN single point with band energies, 3 runs (8 atoms, 5×5×5 k-mesh): from 8 s to 9 s (both of those: bands at 44 k-points) on 4 vCPUs (AMD EPYC), summing to 26 s.", "Together these used 7.7 vCPU-minutes."]}}